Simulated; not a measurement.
{"formula": "La3Pt4Zn4", "space_group": "Immm", "property": "phonon spectrum", "method": {"name": "harmonic phonons by finite displacements in r²SCAN", "program": "The DFT code for the forces and phonopy 4.13 for the interpolation, with our own scripts for the force constants and sums", "known_error": "In our tests on crystals that r²SCAN makes metals without moments, the entropy at 298 K was typically 2% from the measured one and at worst 13% too low (13 crystals), the highest optical frequency at Γ, without any longitudinal shift, typically 4% and at worst 14% (14), and the zone's boundary wasn't tested."}, "notes": ["The force constants are from frozen waves at 12 distinct wavevectors, on a superlattice that is at least 15 Å across.", "The electrons are smeared by 0.15 eV, which weakens any anomaly that comes from the Fermi surface.", "The sums over the modes are given whether or not the crystal survives to each temperature, and leave out anharmonicity, thermal expansion and the electrons' part.", "The k-points can move a metal's low modes far: in our tests a denser mesh raised one by half in one metal, and made a large imaginary one real in another.", "An instability that the Fermi surface causes between the calculated wavevectors could be missed, as could a weak one to a uniform strain.", "The Debye temperature is that of a Debye spectrum with the same mean frequency, and can lie far from the usual one, which rests on the sound waves.", "The dispersion's lines are in the reciprocal axes of the conventional cell, and run from Γ up to the wave that doubles the primitive cell.", "Wavevectors q are in the reciprocal axes of the conventional cell.", "The values leave out spin–orbit coupling."], "values": {"has_imaginary_modes": false, "highest_frequency_cm-1": 198, "optical_frequencies_at_gamma_cm-1": [55, 57, 62, 63, 65, 68, 69, 78, 83, 87, 90, 94, 95, 97, 100, 106, 106, 111, 124, 127, 130, 141, 146, 149, 169, 174, 178, 181, 184, 191], "frequencies_at_zone_boundary_cm-1": {"q = (1/2, 0, 1/2)": [25, 27, 58, 59, 65, 67, 68, 70, 75, 76, 81, 82, 86, 87, 93, 94, 103, 104, 105, 110, 113, 121, 126, 133, 133, 159, 160, 166, 168, 170, 176, 195, 198], "q = (0, 0, 1)": [28, 30, 30, 40, 53, 69, 69, 70, 72, 76, 79, 81, 84, 86, 86, 93, 98, 100, 106, 115, 116, 120, 126, 130, 135, 145, 148, 169, 173, 175, 183, 185, 186], "q = (0, 1/2, 1/2)": [38, 39, 43, 51, 62, 62, 67, 68, 72, 73, 75, 80, 84, 85, 89, 92, 94, 95, 95, 98, 110, 117, 128, 129, 144, 152, 153, 168, 169, 170, 177, 189, 193], "q = (1/2, 1/2, 0)": [43, 48, 60, 64, 65, 65, 66, 67, 72, 81, 86, 87, 87, 89, 89, 95, 96, 98, 99, 100, 114, 124, 128, 129, 132, 160, 163, 164, 167, 176, 181, 190, 194]}, "dispersion_cm-1": {"(ζ, 0, 0)": {"ζ = 0": [0, 0, 0, 55, 57, 62, 63, 65, 68, 69, 78, 83, 87, 90, 94, 95, 97, 100, 106, 106, 111, 124, 127, 130, 141, 146, 149, 169, 174, 178, 181, 184, 191], "ζ = 1/2": [24, 28, 55, 61, 65, 67, 68, 68, 76, 76, 83, 84, 84, 89, 92, 95, 101, 104, 105, 109, 113, 119, 127, 133, 134, 160, 160, 166, 167, 171, 176, 196, 198], "ζ = 1": [28, 30, 30, 40, 53, 69, 69, 70, 72, 76, 79, 81, 84, 86, 86, 93, 98, 100, 106, 115, 116, 120, 126, 130, 135, 145, 148, 169, 173, 175, 183, 185, 186]}, "(0, ζ, 0)": {"ζ = 0": [0, 0, 0, 55, 57, 62, 63, 65, 68, 69, 78, 83, 87, 90, 94, 95, 97, 100, 106, 106, 111, 124, 127, 130, 141, 146, 149, 169, 174, 178, 181, 184, 191], "ζ = 1/2": [31, 43, 46, 53, 53, 61, 64, 70, 72, 73, 81, 84, 85, 86, 86, 90, 91, 96, 98, 100, 108, 120, 121, 132, 144, 152, 153, 168, 169, 170, 177, 190, 191], "ζ = 1": [28, 30, 30, 40, 53, 69, 69, 70, 72, 76, 79, 81, 84, 86, 86, 93, 98, 100, 106, 115, 116, 120, 126, 130, 135, 145, 148, 169, 173, 175, 183, 185, 186]}, "(0, 0, ζ)": {"ζ = 0": [0, 0, 0, 55, 57, 62, 63, 65, 68, 69, 78, 83, 87, 90, 94, 95, 97, 100, 106, 106, 111, 124, 127, 130, 141, 146, 149, 169, 174, 178, 181, 184, 191], "ζ = 1/2": [14, 16, 41, 46, 49, 60, 64, 69, 72, 74, 81, 81, 84, 89, 91, 94, 97, 98, 106, 113, 116, 121, 127, 128, 139, 145, 149, 169, 174, 175, 182, 183, 190], "ζ = 1": [28, 30, 30, 40, 53, 69, 69, 70, 72, 76, 79, 81, 84, 86, 86, 93, 98, 100, 106, 115, 116, 120, 126, 130, 135, 145, 148, 169, 173, 175, 183, 185, 186]}}, "density_of_states": {"bin_width_cm-1": 10, "percent_of_modes": [0, 0, 1, 3, 4, 5, 8, 9, 12, 10, 7, 6, 5, 4, 1, 4, 7, 6, 2, 5]}, "mean_frequency_cm-1": 106, "mean_frequency_by_element_cm-1": {"La": 96, "Pt": 81, "Zn": 139}, "debye_temperature_of_the_mean_frequency_K": 204, "widest_gap_cm-1": 0, "zero_point_energy_meV_per_atom": 19.8, "vibrational_free_energy_meV_per_atom": {"50 K": 18, "100 K": 11, "200 K": -18, "298 K": -58, "600 K": -227, "1000 K": -511}, "vibrational_entropy_J_per_K_mol_atoms": {"50 K": 7.8, "100 K": 19.4, "200 K": 34.8, "298 K": 44.4, "600 K": 61.6, "1000 K": 74.3}, "isochoric_heat_capacity_J_per_K_mol_atoms": {"50 K": 12.8, "100 K": 20.3, "200 K": 23.6, "298 K": 24.3, "600 K": 24.8, "1000 K": 24.9}, "isochoric_specific_heat_at_298_K_J_per_g_K": 0.183, "mean_on_site_force_constant_N_per_m": {"La": 84, "Pt": 88, "Zn": 82}, "rms_displacement_along_one_axis_at_298_K_Å": {"La": 0.101, "Pt": 0.101, "Zn": 0.111}, "rms_displacement_along_one_axis_at_0_K_Å": {"La": 0.038, "Pt": 0.036, "Zn": 0.047}, "rms_displacement_by_axis_at_298_K_Å": {"La": {"a": 0.098, "b": 0.108, "c": 0.098}, "Pt": {"a": 0.097, "b": 0.112, "c": 0.095}, "Zn": {"a": 0.112, "b": 0.11, "c": 0.111}}}, "structure": {"cell": {"a": 4.139, "b": 7.504, "c": 14.458}, "sites": [["La", "2a", 0, 0, 0], ["La", "4j", 0.5, 0, 0.3727], ["Pt", "4h", 0, 0.2034, 0.5], ["Pt", "4i", 0, 0, 0.2182], ["Zn", "8l", 0, 0.3078, 0.326]], "relaxed_in": "r²SCAN", "starting_structure": "a calculated one from the Materials Project"}, "ground_state": {"method": "r²SCAN", "program": "dft", "energy_above_hull_meV_per_atom": 0, "magnetic_order": "none"}, "notes_on_the_results": {"notes": ["The zone's boundary is listed only where a wave doubles the cell. The softest mode there has 53% of its kinetic energy on Pt, 24% on La and 23% on Zn. Pt moves furthest.", "The spectrum has no gap wider than 6 cm⁻¹."]}, "run_times": {"this_property": ["r²SCAN single point (11 atoms, 384 k-points): 29 s on 4 vCPUs (AMD EPYC).", "r²SCAN single point, 109 runs: from 22 s (11 atoms, 384 k-points) to 3.8 min (44 atoms, 96 k-points) on 16 vCPUs (AMD EPYC), summing to 3.7 h.", "phonopy, phonon spectrum and thermal properties from given force constants (11 atoms): 2 s on 4 vCPUs (AMD EPYC).", "phonopy, phonon density of states from given force constants (11 atoms): 1 s on 4 vCPUs (AMD EPYC).", "phonopy, phonon dispersion from given force constants (11 atoms): 1 s on 4 vCPUs (AMD EPYC).", "Together these used 60 vCPU-hours."]}}